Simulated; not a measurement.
{"formula": "Fe2OF3", "space_group": "C2", "property": "Bader charges", "method": {"name": "r²SCAN+U (U = 2.5 eV on Fe), with Bader's analysis of the density", "program": "our DFT code", "known_error": "In our tests on over 100 crystals, our DFT code's and VASP's mean charges of an element differed by 0.01 e in the median, and by about 0.3 e at most, in perchlorates, where our DFT code's match a calculation with all the electrons."}, "notes": ["Sites are numbered by element in the order of the structure's list, and are given only where an element's atoms differ by 0.05 e or more.", "A Bader charge is not an oxidation state: in a salt it's usually smaller, and in an alloy it also counts how the atoms share the space.", "Our own script averages the atoms' charges, and gives any maximum of the density on a bond between two like atoms of a non-metal or metalloid to those atoms.", "The remaining notes are on the crystal's structure and ground state.", "In our tests on five chlorides and bromides, the gap in r²SCAN with a U was up to 1.5 eV too narrow. We have tested no fluoride, whose gap may be several eV too narrow.", "r²SCAN+U can choose the wrong magnetic order, or give one to a crystal that really has none."], "caution": "The crystal's structure or ground state is in some doubt; see the notes after the results.", "structure": {"cell": {"a": 9.218, "b": 6.582, "c": 7.502, "beta": 113.79}, "sites": [["Fe", "2a", 0, 0, 0], ["Fe", "2b", 0, 0.9821, 0.5], ["Fe", "4c", 0.1661, 0.4642, 0.167], ["Fe", "4c", 0.1681, 0.4348, 0.6673], ["O", "2a", 0, 0.2899, 0], ["O", "4c", 0.1686, 0.1439, 0.6684], ["F", "2a", 0, 0.6788, 0], ["F", "4c", 0.0686, 0.4683, 0.3609], ["F", "4c", 0.0937, 0.9476, 0.3054], ["F", "4c", 0.1706, 0.7519, 0.6672], ["F", "4c", 0.2357, 0.966, 0.0265]], "relaxed_in": "r²SCAN+U (U = 2.5 eV on Fe)", "starting_structure": "a calculated one from the Materials Project"}, "values": {"mean_charges_e": {"Fe": 1.8, "O": -1.23, "F": -0.79}, "charges_of_unlike_sites_e": {"Fe1": 1.58, "Fe2": 2.0, "Fe3": 2.04, "Fe4": 1.58}, "mean_basin_volumes_Å3": {"Fe": 8.6, "O": 13.8, "F": 12.8}}, "ground_state": {"method": "r²SCAN+U", "program": "our DFT code", "energy_above_hull_meV_per_atom": 38, "magnetic_order": "ferrimagnetic"}, "notes_on_the_results": {"notes": ["The remaining notes are on the crystal's structure and ground state.", "Another structure of this formula, one from the Materials Project in space group Amm2, lies 9 meV per atom below the crystal."]}, "run_times": {"this_property": ["Our DFT code, r²SCAN+U single point with Bader charges (18 atoms, 192 k-points, spin-polarised): 40 s on 16 vCPUs (AMD EPYC)."]}}